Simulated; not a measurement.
{"series": "SiICH3* → CH3* + SiI*, on the clean faces of conductors", "what_changes": "the face", "about": "These values are gathered from the members' own records, and the series may have further members that aren't given here. A pair of members is compared in the methods that have both. The methods disagree on it if two put it in opposite orders, each by more than any stated margin, and it's otherwise too close to tell if one is within that margin. Signs are counted likewise. A percentage is null where the mean size is within the margin. Agreement between methods doesn't show that they're right.", "quantities": [{"quantity": "the reaction's energy, in eV", "methods_and_checks": ["Plane-wave PAW DFT. rev-vdW-DF2 made the structures and vibrations, from starts that learned potentials proposed, and r²SCAN+rVV10, optB88-vdW and RPBE are single points on those structures. optB88-vdW is close kin to rev-vdW-DF2, so their agreement shows little, and RPBE has no dispersion, so it binds large fragments too weakly. A star marks what is adsorbed. Each fragment is alone in its cell on a clean face, where a film that grows is crowded and rough. Energies are electronic, with no zero-point energy unless they say so. Against 9 binding energies of H, O and small molecules on Ru, Rh and Ir, derived from measurements, the mean absolute error was 0.33 eV (29% of the mean size) in rev-vdW-DF2, 0.49 (43%) in r²SCAN+rVV10, 0.33 (29%) in optB88-vdW and 0.29 (25%) in RPBE. In rev-vdW-DF2, all of them were too strong. RPBE's error is mostly that of NH₃ and two alkanes, which it binds too weakly or not at all. In rev-vdW-DF2, 7 differences between them of over 0.2 eV (0.61 on average) were 25% off, and 100% had the right sign. So rev-vdW-DF2 missed our pass mark (0.2 eV and 25%, with differences under 50% off and 85% right in sign). Trends between faces are barely tested. No measured case had a halogen, a precursor or a large ligand, or was on Mo or a compound."], "members": [{"member": "C49-TiSi₂(021)", "rev-vdW-DF2": -0.46, "r²SCAN+rVV10": -0.5, "optB88-vdW": -0.35, "RPBE": -0.36}, {"member": "C54-TiSi₂(111)", "rev-vdW-DF2": 0.36, "r²SCAN+rVV10": 0.42, "optB88-vdW": 0.48, "RPBE": 0.48}, {"member": "C54-TiSi₂(131)", "rev-vdW-DF2": -0.32, "r²SCAN+rVV10": -0.4, "optB88-vdW": -0.24, "RPBE": -0.2}, {"member": "Cu(111)", "rev-vdW-DF2": -1.01, "r²SCAN+rVV10": -1.43, "optB88-vdW": -0.84, "RPBE": -0.93}, {"member": "HfSi(210)", "rev-vdW-DF2": 0.7, "r²SCAN+rVV10": 0.81, "optB88-vdW": 0.76, "RPBE": 0.98}, {"member": "Mo₃Si(110)", "rev-vdW-DF2": 0.37, "r²SCAN+rVV10": 0.33, "optB88-vdW": 0.39, "RPBE": 0.17}, {"member": "Mo₅Si₃(110)", "rev-vdW-DF2": 0.27, "r²SCAN+rVV10": 0.24, "optB88-vdW": 0.33, "RPBE": 0.34}, {"member": "NbSi₂(10-12)", "note": "SiI* has a pose 0.26 eV lower in rev-vdW-DF2 that counts as broken, though its Si–I distance is only 3.29 Å, so its energy depends on where a bond is taken to end.", "rev-vdW-DF2": -0.51, "r²SCAN+rVV10": -0.58, "optB88-vdW": -0.47, "RPBE": -0.5}, {"member": "PtSi(011)", "rev-vdW-DF2": -0.49, "r²SCAN+rVV10": -0.46, "optB88-vdW": -0.5, "RPBE": -0.48}, {"member": "TaSi₂(10-12)", "rev-vdW-DF2": -0.42, "r²SCAN+rVV10": -0.56, "optB88-vdW": -0.31, "RPBE": -0.36}, {"member": "TiSi(210)", "rev-vdW-DF2": 0.6, "r²SCAN+rVV10": 0.74, "optB88-vdW": 0.7, "RPBE": 0.92}, {"member": "Ti₅Si₃(0001)", "note": "SiICH3* has no spin in r²SCAN+rVV10, which would make the slab a stronger magnet. Its energy includes rev-vdW-DF2's change with spin less the clean slab's, of -0.01 eV. SiICH3* had the program's warning on its electronic state: unconfirmed state. CH3* has no spin in r²SCAN+rVV10, which would make the slab a stronger magnet. Its energy includes rev-vdW-DF2's change with spin less the clean slab's, of -0.03 eV. CH3* had the program's warning on its electronic state: unconfirmed state. SiI* has no spin in r²SCAN+rVV10, which would make the slab a stronger magnet. Its energy includes rev-vdW-DF2's change with spin less the clean slab's, of -0.01 eV. SiI* had the program's warning on its electronic state: unconfirmed state.", "rev-vdW-DF2": -0.31, "r²SCAN+rVV10": -0.28, "optB88-vdW": -0.24, "RPBE": -0.09}, {"member": "ZrSi₂(021)", "rev-vdW-DF2": -0.57, "r²SCAN+rVV10": -0.63, "optB88-vdW": -0.49, "RPBE": -0.55}, {"member": "hexagonal MoSi₂(10-11)", "rev-vdW-DF2": -0.14, "r²SCAN+rVV10": -0.21, "optB88-vdW": -0.04, "RPBE": -0.31}, {"member": "tetragonal MoSi₂(110)", "rev-vdW-DF2": 0.33, "r²SCAN+rVV10": 0.34, "optB88-vdW": 0.35, "RPBE": 0.49}, {"member": "tetragonal MoSi₂(112)", "note": "SiI* moves distant atoms of the slab by up to 0.43 Å, so its energy may include a change of the face itself.", "rev-vdW-DF2": -0.16, "r²SCAN+rVV10": -0.2, "optB88-vdW": -0.08, "RPBE": -0.29}, {"member": "tetragonal WSi₂(112)", "rev-vdW-DF2": -0.18, "r²SCAN+rVV10": -0.22, "optB88-vdW": -0.17, "RPBE": -0.32}], "agreement": {"margin": 0.05, "all methods but RPBE": {"on_each_member's_sign": {"agree": 16, "disagree": 0, "too_close_to_tell": 1}, "on_each_pair's_order": {"agree": 120, "disagree": 1, "too_close_to_tell": 15}}, "all methods": {"on_each_member's_sign": {"agree": 16, "disagree": 0, "too_close_to_tell": 1}, "on_each_pair's_order": {"agree": 109, "disagree": 8, "too_close_to_tell": 19}}, "r²SCAN+rVV10 against rev-vdW-DF2": {"on_each_member's_sign": {"agree": 17, "disagree": 0}, "on_each_pair's_order": {"agree": 122, "disagree": 1, "too_close_to_tell": 13}, "mean_difference": -0.0382, "mean_absolute_difference_as_percent_of_the_mean_size": 19.6, "mean_absolute_difference_in_changes_between_members_as_percent_of_their_mean_size": 22.1}, "optB88-vdW against rev-vdW-DF2": {"on_each_member's_sign": {"agree": 16, "disagree": 0, "too_close_to_tell": 1}, "on_each_pair's_order": {"agree": 122, "disagree": 0, "too_close_to_tell": 14}, "mean_difference": 0.0718, "mean_absolute_difference_as_percent_of_the_mean_size": 17.2, "mean_absolute_difference_in_changes_between_members_as_percent_of_their_mean_size": 9.7}, "RPBE against rev-vdW-DF2": {"on_each_member's_sign": {"agree": 17, "disagree": 0}, "on_each_pair's_order": {"agree": 113, "disagree": 7, "too_close_to_tell": 16}, "mean_difference": 0.0547, "mean_absolute_difference_as_percent_of_the_mean_size": 30.7, "mean_absolute_difference_in_changes_between_members_as_percent_of_their_mean_size": 32.0}}}, {"quantity": "the barrier, as the rise from the reactants to the highest of them, the top and the products, in eV", "methods_and_checks": ["Plane-wave PAW DFT. rev-vdW-DF2 made the structures and vibrations, from starts that learned potentials proposed, and r²SCAN+rVV10, optB88-vdW and RPBE are single points on those structures. optB88-vdW is close kin to rev-vdW-DF2, so their agreement shows little, and RPBE has no dispersion, so it binds large fragments too weakly. A star marks what is adsorbed. Each fragment is alone in its cell on a clean face, where a film that grows is crowded and rough. Energies are electronic, with no zero-point energy unless they say so. Against 15 barriers of small molecules on Ru, Rh, Ir and NiAl, derived from measurements (three are those of functionals that match molecular beams, one of them RPBE), the mean absolute error was 0.41 eV (46% of the mean size) in rev-vdW-DF2, 0.50 (55%) in r²SCAN+rVV10, 0.35 (39%) in optB88-vdW and 0.16 (18%) in RPBE. On average rev-vdW-DF2 put the 7 from the gas 0.56 eV (77%) too low, the 5 splittings on the surface 0.29 eV (31%) too low and the 3 recombinations 0.28 eV (22%) too high. In rev-vdW-DF2, 29 differences between them of over 0.2 eV (0.87 on average) were 58% off, and 86% had the right sign. So rev-vdW-DF2 missed our pass mark (0.2 eV and 25%, with differences under 50% off and 85% right in sign). RPBE met it. Trends between faces are barely tested. No measured case had a halogen, a precursor or a large ligand, or was on Mo or a silicide."], "members": [{"member": "C49-TiSi₂(021)", "r²SCAN+rVV10": 1.31, "optB88-vdW": 1.35, "RPBE": 1.34}, {"member": "C54-TiSi₂(111)", "rev-vdW-DF2": 1.31, "r²SCAN+rVV10": 1.42, "optB88-vdW": 1.33, "RPBE": 1.27}, {"member": "C54-TiSi₂(131)", "r²SCAN+rVV10": 1.47, "optB88-vdW": 1.4, "RPBE": 1.56}, {"member": "Cu(111)", "note": "On the lowest proposed path DFT couldn't converge this step's saddle, so the barrier is only an estimate, which may be too high or too low. Further bonds part past its top. ", "rev-vdW-DF2": 0.0, "r²SCAN+rVV10": 0.0, "optB88-vdW": 0.0, "RPBE": 0.0}, {"member": "HfSi(210)", "rev-vdW-DF2": 1.34, "r²SCAN+rVV10": 1.5, "optB88-vdW": 1.39, "RPBE": 1.63}, {"member": "Mo₃Si(110)", "rev-vdW-DF2": 1.37, "r²SCAN+rVV10": 1.53, "optB88-vdW": 1.42, "RPBE": 1.53}, {"member": "Mo₅Si₃(110)", "rev-vdW-DF2": 1.55, "r²SCAN+rVV10": 1.64, "optB88-vdW": 1.62, "RPBE": 1.59}, {"member": "NbSi₂(10-12)", "note": "SiI* has a pose 0.26 eV lower in rev-vdW-DF2 that counts as broken, though its Si–I distance is only 3.29 Å, so its energy depends on where a bond is taken to end. The top moves an atom of the slab by 0.77 Å, so it doesn't simply lie on the face as that was cut.", "r²SCAN+rVV10": 1.11, "RPBE": 1.11}, {"member": "PtSi(011)", "rev-vdW-DF2": 1.15, "r²SCAN+rVV10": 1.18, "optB88-vdW": 1.19, "RPBE": 1.12}, {"member": "TaSi₂(10-12)", "note": "The top moves an atom of the slab by 1.05 Å, so it doesn't simply lie on the face as that was cut.", "rev-vdW-DF2": 0.84, "r²SCAN+rVV10": 0.9, "optB88-vdW": 0.9, "RPBE": 1.01}, {"member": "TiSi(210)", "rev-vdW-DF2": 1.19, "r²SCAN+rVV10": 1.36, "optB88-vdW": 1.19, "RPBE": 1.37}, {"member": "Ti₅Si₃(0001)", "note": "SiICH3* has no spin in r²SCAN+rVV10, which would make the slab a stronger magnet. Its energy includes rev-vdW-DF2's change with spin less the clean slab's, of -0.01 eV. SiICH3* had the program's warning on its electronic state: unconfirmed state. CH3* has no spin in r²SCAN+rVV10, which would make the slab a stronger magnet. Its energy includes rev-vdW-DF2's change with spin less the clean slab's, of -0.03 eV. CH3* had the program's warning on its electronic state: unconfirmed state. SiI* has no spin in r²SCAN+rVV10, which would make the slab a stronger magnet. Its energy includes rev-vdW-DF2's change with spin less the clean slab's, of -0.01 eV. SiI* had the program's warning on its electronic state: unconfirmed state. On a rigid slab the saddle has no imaginary mode, so its lowest one is left out of the rates. The top has no spin in r²SCAN+rVV10, which would make the slab a stronger magnet. Its energy includes rev-vdW-DF2's change with spin less the clean slab's, of -0.01 eV. The top had the program's warning on its electronic state: unconfirmed state.", "rev-vdW-DF2": 1.23, "optB88-vdW": 1.22}, {"member": "ZrSi₂(021)", "rev-vdW-DF2": 1.35, "r²SCAN+rVV10": 1.45, "optB88-vdW": 1.39, "RPBE": 1.38}, {"member": "hexagonal MoSi₂(10-11)", "rev-vdW-DF2": 1.27, "r²SCAN+rVV10": 1.28, "optB88-vdW": 1.31, "RPBE": 1.18}, {"member": "tetragonal MoSi₂(110)", "rev-vdW-DF2": 1.71, "r²SCAN+rVV10": 1.86, "optB88-vdW": 1.76, "RPBE": 1.92}, {"member": "tetragonal MoSi₂(112)", "note": "SiI* moves distant atoms of the slab by up to 0.43 Å, so its energy may include a change of the face itself. The top moves an atom of the slab by 0.85 Å, so it doesn't simply lie on the face as that was cut.", "rev-vdW-DF2": 1.18, "r²SCAN+rVV10": 1.23, "optB88-vdW": 1.3, "RPBE": 1.25}, {"member": "tetragonal WSi₂(112)", "note": "The top moves an atom of the slab by 0.86 Å, so it doesn't simply lie on the face as that was cut. ", "r²SCAN+rVV10": 1.28, "optB88-vdW": 1.36}]}]}